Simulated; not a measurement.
{"formula": "KRaTaS4", "space_group": "P2_1/m", "property": "refractive index and optical absorption", "method": {"name": "r²SCAN+rVV10 by independent particles, moved to HSE06's gap, without excitons, local fields, phonons or spin–orbit coupling", "program": "dft", "known_error": "In our tests on 54 crystals with direct gaps over 1.2 eV, it missed the refractive index measured below the gap by 3% on average, while Abbe numbers were about a quarter too high, and absorption near the edge was often only half the measured."}, "notes": ["The onsets share the error of HSE06's gap. In our tests on 150 semiconductors to which it gave 1 to 4 eV, HSE06 missed the measured gap by 0.3 eV on average, and was up to about 1 eV too narrow in ionic ones.", "The remaining notes are on the crystal's structure and ground state.", "Nearly all the compounds of Ra from which the hull is built are copies of like elements' compounds, so a missing competing phase is likelier than usual.", "The gap in r²SCAN+rVV10 is typically 20 to 30% too narrow, by our tests."], "values": {"refractive_index_at_long_wavelengths": 2.13, "electronic_permittivity": 4.54, "refractive_index_at_589_nm": 2.23, "refractive_index_at_589_nm_by_polarisation": {"nearly perpendicular to the ab plane": 2.19, "along b": 2.24, "at 4° from a": 2.26}, "birefringence_at_long_wavelengths": 0.06, "birefringence_at_589_nm": 0.071, "abbe_number": 15, "onset_of_direct_absorption_at_1_per_μm_eV": 3.8, "onset_above_band_gap_eV": 0.26, "onset_of_direct_absorption_at_10_per_μm_eV": 3.96, "direct_absorption_at_589_nm_per_μm": 0, "efficiency_of_an_ideal_solar_cell_0.5_μm_thick_by_direct_absorption_percent": 0.3}, "structure": {"cell": {"a": 7.222, "b": 6.942, "c": 8.923, "beta": 107.71}, "sites": [["K", "2e", 0.203, 0.25, 0.4267], ["Ra", "2e", 0.2755, 0.25, 0.952], ["Ta", "2e", 0.7008, 0.25, 0.7821], ["S", "2e", 0.8633, 0.25, 0.0462], ["S", "2e", 0.9086, 0.25, 0.636], ["S", "4f", 0.5007, 0.0072, 0.2692]], "relaxed_in": "r²SCAN+rVV10", "starting_structure": "a guess, made by putting other elements into another crystal's structure, with its cell estimated from like compounds, by learned potentials and a fit to DFT's volumes"}, "ground_state": {"method": "r²SCAN+rVV10", "program": "dft", "energy_above_hull_meV_per_atom": 19, "magnetic_order": "none"}, "notes_on_the_results": {"notes": ["Every transition is moved up by 0.62 eV, which makes the least direct gap 3.56 eV, as in HSE06. That is also its band gap, to within 0.02 eV.", "The transition across r²SCAN+rVV10's least direct gap, at Γ, is forbidden or nearly so: its Kane energy 2|p|²/m is under 0.01 eV. The first transition at that point whose mean Kane energy is 1 eV or more lies 0.37 eV higher.", "Some polarisation reaches 1 per μm at 3.78 eV, and at 3.98 eV all of them do, a spread of 0.20 eV. The first polarisation lies along b and the last at 40° from a, 90° apart.", "Up to 11 eV, the mean ε₂, smoothed by 0.1 eV, has peaks of 6.1 at 4.5 eV, 5.8 at 5.3 eV, 4.9 at 7.7 eV and 4.4 at 9.0 eV."]}, "run_times": {"this_property": ["HSE06 single point with band energies (14 atoms, 24 k-points, bands at 6 k-points): 18 s on 32 vCPUs (Intel Xeon).", "r²SCAN+rVV10 single point with independent-particle optics, 2 runs (14 atoms, 40 k-points): 90 s (1 k-point for the optics, 52 empty bands) and 21 min (95 empty bands, k·p interpolation between the k-points) on 4 vCPUs (Intel Xeon).", "Together these used 99 vCPU-minutes."]}}